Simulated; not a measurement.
{"formula": "Ba2LaCu3O7", "space_group": "P4mm", "property": "band gap", "method": {"name": "HSE06, without phonons or spin–orbit coupling", "program": "dft", "known_error": "In our tests on nine magnetic oxides of copper, HSE06's gap was always wider than the measured one, by 1.4 eV on average."}, "notes": ["Whether the gap is direct is judged in the zone of the magnetic cell, which is twice as large as the crystal's primitive cell and folds its bands.", "HSE06 can hold up moments and open a false gap in a compound of more than divalent copper that is really a metal.", "The remaining notes are on the crystal's structure and ground state.", "Without a U, r²SCAN can turn an insulating oxide or halide with moments into a metal.", "r²SCAN can give a metal moments that are too large, or that the real one lacks, and can choose the wrong order."], "caution": "The crystal's structure or ground state is in some doubt; see the notes after the results.", "values": {"band_gap_eV": 0.8, "gap_type": "indirect", "least_direct_gap_eV": 1.25, "sizes_of_the_largest_moments_within_atomic_spheres_μB": {"Cu": 0.81, "O": 0.38}}, "structure": {"cell": {"a": 3.944, "c": 11.549}, "sites": [["Ba", "1a", 0, 0, 0], ["Ba", "1a", 0, 0, 0.3342], ["La", "1a", 0, 0, 0.6643], ["Cu", "1b", 0.5, 0.5, 0.1608], ["Cu", "1b", 0.5, 0.5, 0.5161], ["Cu", "1b", 0.5, 0.5, 0.8201], ["O", "1b", 0.5, 0.5, 0.9909], ["O", "2c", 0.5, 0, 0.184], ["O", "2c", 0.5, 0, 0.5202], ["O", "2c", 0.5, 0, 0.7917]], "relaxed_in": "r²SCAN", "starting_structure": "a calculated one from the Materials Project"}, "ground_state": {"method": "r²SCAN", "program": "dft", "energy_above_hull_meV_per_atom": 52, "band_gap_eV": 0.0, "magnetic_order": "antiferromagnetic"}, "notes_on_the_results": {"notes": ["The structure was relaxed as a metal's, since r²SCAN leaves it no gap.", "The remaining notes are on the crystal's structure and ground state.", "Another structure of this formula, one from the Materials Project in space group Pmmm, lies 46 meV per atom below the crystal."]}, "run_times": {"this_property": ["HSE06 single point with band energies, 3 runs (26 atoms, 75 k-points, bands at 5 k-points, spin-polarised): 1.9 to 3.2 min each on 32 vCPUs (Intel Xeon), summing to 7.3 min.", "PBEsol+U single point, 2 runs (26 atoms, 8 k-points, spin-polarised): 19 to 22 s each on 4 vCPUs (Intel Xeon).", "PBEsol+U search for the lowest filling of the orbitals (26 atoms, 8 k-points, spin-polarised, light settings): 74 s on 4 vCPUs (Intel Xeon).", "Together these used 4.0 vCPU-hours."]}}